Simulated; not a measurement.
{"formula": "Bi12RuO20", "space_group": "I23", "property": "dielectric response", "method": {"name": "r²SCAN perturbation theory, at 0 K", "program": "dft", "known_error": "In our tests of r²SCAN on salts of Pb or Bi, without spin–orbit coupling, no electronic permittivity under 10 was compared with a measurement."}, "notes": ["The indices and the reflectance, at normal incidence, hold well below the gap and above the vibrations, and the polarisability is by Clausius and Mossotti's relation.", "Tensors have x along a and y in the plane of a and b, and a Born tensor is that of the atom at its site's listed position, with a row for each direction of the field. An element's sites are numbered in the structure's order.", "The listed frequencies are harmonic, at Γ and transverse, with each degenerate set given once, and a negative one is imaginary. Stability away from Γ wasn't calculated.", "The remaining notes are on the crystal's structure and ground state.", "The gap in r²SCAN is typically 20 to 30% too narrow, by our tests.", "With spin–orbit coupling a gap in r²SCAN is usually too narrow, so it needn't be nearer the real one than the gap without."], "caution": "Some of these results are doubtful; see the notes after them.", "structure": {"cell": {"a": 10.234}, "sites": [["Bi", "24f", 0.0166, 0.176, 0.3199], ["Ru", "2a", 0, 0, 0], ["O", "8c", 0.192, 0.192, 0.192], ["O", "8c", 0.3938, 0.3938, 0.3938], ["O", "24f", 0.0117, 0.3663, 0.7458]], "relaxed_in": "r²SCAN", "starting_structure": "a calculated one from the Materials Project"}, "values": {"static_permittivity": null, "electronic_permittivity": 6.44, "ionic_permittivity": null, "refractive_index": 2.54, "principal_refractive_indices": [2.538, 2.538, 2.538], "birefringence": 0.0, "reflectance_below_the_gap": 0.189, "electronic_polarisability_Å3_per_formula_unit": 82.5, "static_permittivity_tensor": null, "electronic_permittivity_tensor": [[6.44, 0, 0], [0, 6.44, 0], [0, 0, 6.44]], "born_charges_e": [{"site": "Bi", "mean": 4.36, "tensor": [[4.27, -0.16, -0.05], [0.05, 3.52, 0.47], [0.18, 1.01, 5.27]]}, {"site": "Ru", "mean": 4.08}, {"site": "O1", "mean": -2.83, "tensor": [[-2.83, 0.63, 0.85], [0.85, -2.83, 0.63], [0.63, 0.85, -2.83]]}, {"site": "O2", "mean": -2.82, "tensor": [[-2.82, -0.33, -0.25], [-0.25, -2.82, -0.33], [-0.33, -0.25, -2.82]]}, {"site": "O3", "mean": -2.81, "tensor": [[-3.13, -0.98, 0.25], [-0.41, -3.69, 0.21], [0.16, 0.33, -1.63]]}], "infrared_active_frequencies_cm-1": [-40, 48, 55, 73, 85, 100, 103, 110, 128, 168, 179, 197, 204, 238, 271, 305, 352, 366, 453, 480, 520, 538, 576, 618], "permittivity_that_each_adds": null, "other_optical_frequencies_cm-1": [61, 66, 86, 86, 128, 143, 160, 172, 259, 266, 322, 356, 448, 542, 620, 648], "highest_polar_longitudinal_frequency_cm-1": 620}, "ground_state": {"method": "r²SCAN", "program": "dft", "energy_above_hull_meV_per_atom": 41, "magnetic_order": "none"}, "notes_on_the_results": {"notes": ["The least direct gap is only 1.13 eV in r²SCAN, whose gaps are usually too narrow, and spin–orbit coupling is left out, so the electronic permittivity and the figures that follow from it may be far off.", "The static permittivity is too unsure to count as a result. A vibration at Γ is imaginary, at 40i cm⁻¹, so in r²SCAN the crystal would distort, unless zero-point motion or heat holds it. The ions' response holds only at a minimum. Moving the atoms along the vibration at 40i cm⁻¹ would lower the space group to R3 or C2, or further, depending on how its components are combined. From the electrons and the real vibrations alone, the static permittivity would be 33.6. That leaves out a polar vibration that came out imaginary or at zero, so a real crystal's value may be far higher for a field along that vibration's dipole.", "The lowest optical vibration's kinetic energy is 56% Bi, 25% O and 19% Ru, and the highest one's 100% O.", "By site, the lowest vibration's kinetic energy is 56% Bi, 19% Ru and 13% O2.", "The remaining notes are on the crystal's structure and ground state.", "The ground state's band edges weren't searched for again with spin–orbit coupling, so its gap with that may be too wide."]}, "run_times": {"this_property": ["r²SCAN DFPT Γ-point phonons, permittivity and Born charges with their ground state (33 atoms, 4×4×4 k-mesh, further k-points of its own for the field's response): 9 s on one H100 GPU."]}}